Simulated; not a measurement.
{"formula": "Na3AlH6", "space_group": "P2_1/c", "property": "surface energy and band edges", "of": {"face": "(1 0 -1)", "termination": "H, with H at 0.36 Å, H at 0.69 Å and Na3Al at 1.22 Å beneath it as cut"}, "method": {"name": "r²SCAN on a slab, with HSE06 for the band edges that are marked so", "program": "dft", "known_error": "In our tests on ten faces, ionisation energies were on average 0.4 eV off in HSE06 and 0.8 in r²SCAN, and up to 1.1 and 1.7 too low (MgO), and seven faces' affinities 0.3 and 0.4 eV off on average, and up to 0.9 and 1.2; the surface energy is untested."}, "notes": ["The cut breaks 14.3 Na–H (2.26 to 2.55 Å) and 4.8 Al–H (1.75 Å) bonds per nm², besides 4.8 Na–H (2.62 Å) contacts, for the two new faces together.", "The slab is bare and stoichiometric. A learned potential (PET-OMat) chose its cut and starting positions, from which r²SCAN relaxed it, with its middle held. A reconstruction may have been missed.", "The remaining notes are on the crystal's structure and ground state.", "The gap in r²SCAN is typically 20 to 30% too narrow, by our tests."], "structure": {"cell": {"a": 5.312, "b": 5.503, "c": 9.297, "beta": 124.8}, "sites": [["Na", "2a", 0, 0, 0], ["Na", "4e", 0.2581, 0.0482, 0.7474], ["Al", "2d", 0.5, 0, 0.5], ["H", "4e", 0.1841, 0.045, 0.283], ["H", "4e", 0.2732, 0.6699, 0.0443], ["H", "4e", 0.3994, 0.2327, 0.0612]], "relaxed_in": "r²SCAN", "starting_structure": "a measured one, of the deuterated compound, from the Crystallography Open Database", "slab": {"atoms": 60, "thickness_A": 15.9, "surface_cell": {"a": 5.5, "b": 7.63, "gamma": 90.0}}}, "values": {"surface_energy_J_per_m2": 0.48, "ionisation_energy_eV": 5.38, "electron_affinity_eV": 1.84, "ionisation_energy_hse06_eV": 5.75, "electron_affinity_hse06_eV": 1.74, "gap_at_face_eV": 3.54, "tensile_surface_stress_averaged_over_directions_N_per_m": 0.6, "outer_atoms_move_out_from_slab_middle_A": {"H": -0.1}}, "ground_state": {"method": "r²SCAN", "program": "dft", "energy_above_hull_meV_per_atom": 0, "magnetic_order": "none"}, "notes_on_the_results": {"notes": ["Another cut of this face gives 0.52 J/m²."]}, "run_times": {"this_property": ["The learned potential PET-OMat, first guess at the structure, which DFT may not use (20 atoms): 14 s on 4 vCPUs (AMD EPYC).", "The learned potential PET-OMat, screening and relaxations of candidate slabs, 3 runs (at most 128 atoms): from 90 s (1 face) to 18 min (14 faces) on 16 vCPUs, summing to 23 min.", "r²SCAN single point, 11 runs (cell with vacuum): from 7 s (40 atoms, 9 k-points) to 35 s (60 atoms, 12 k-points) on 16 vCPUs (Intel Xeon), summing to 3.7 min.", "r²SCAN single point, 5 runs: from 6 s (20 atoms, 60 k-points) to 31 s (40 atoms, 6 k-points, cell with vacuum) on 4 vCPUs (Intel Xeon), summing to 2.1 min.", "r²SCAN single point, 2 runs (20 atoms): 5 s (60 k-points) and 10 s (4×4×4 k-mesh) on 4 vCPUs.", "r²SCAN single point (40 atoms, 16 k-points, cell with vacuum): 8 s on 16 vCPUs (AMD EPYC).", "r²SCAN relaxation in a fixed cell (40 atoms, 12 k-points, cell with vacuum, 5 steps): 23 s on 4 vCPUs (AMD EPYC 9R45).", "r²SCAN relaxation in a fixed cell, 9 runs (cell with vacuum): from 15 s (40 atoms, 12 k-points, 4 steps) to 39 s (60 atoms, 12 k-points, 5 steps) on 16 vCPUs (Intel Xeon), summing to 4.0 min.", "r²SCAN single point with band energies, 5 runs (60 atoms, cell with vacuum): from 60 s (12 k-points, bands at 29 k-points) to 88 s (16 k-points, bands at 38 k-points) on 16 vCPUs (Intel Xeon), summing to 5.7 min.", "r²SCAN single point with band energies, 2 runs (20 atoms, bands at 1 k-point): 5 s (24 k-points) and 6 s (36 k-points) on 4 vCPUs (Intel Xeon).", "HSE06 single point with band energies (20 atoms, 24 k-points, bands at 1 k-point): 11 s on 16 vCPUs (Intel Xeon).", "HSE06 single point, 5 runs (40 atoms, cell with vacuum): from 23 s to 33 s (both of those: 6 k-points) on 16 vCPUs (Intel Xeon), summing to 2.4 min.", "Together these used 11 vCPU-hours.", "These runs were for 5 cuts of its faces together."]}}